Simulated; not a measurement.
{"formula": "Cs4Mg3H10", "space_group": "Cmce", "property": "point defect", "of": {"defect": "interstitial H"}, "method": {"name": "r²SCAN supercell at one k-point, searched from several starting structures in PBEsol, corrected for its size, and set against HSE06's band edges", "program": "VASP 6.6.1, with our DFT code for the band edges and the permittivity, and pydefect 0.10.1 for the correction", "known_error": "Hydrogen's levels were 0.07 eV from measured ones on average in eight semiconductors, though in wide gaps it came out deep where a shallow state is also seen; formation energies were 0.5 eV off for Schottky and Frenkel pairs, nearly all in halides, and a like calculation of neutral oxygen vacancies was 0.8 eV off."}, "notes": ["Charges from +1 to −1 were calculated, in a supercell of 102 atoms whose images lie 11.9 Å apart. There, at one mean-value k-point, away from Γ, VASP relaxed eleven defect structures with PBEsol, and then, with r²SCAN, the best at each charge that the defect held. A relaxation stops, often at its first step in the second functional, once it is predicted to gain under 4 meV more in the first or 8 meV in the second, and that gain is counted. One that runs out of steps may have up to 50 meV left. The size correction (after Kumagai and Oba) uses a static permittivity of 7.1 to 9.8 by axis.", "Only its likeliest places were calculated, so a lower one may have been missed. Only the nearest neighbours are listed, so longer bonds may be left out. HSE06 often makes so wide a gap too narrow, by a few tenths of an eV or, in the widest, by over 2 eV, so levels may lie further from one edge or both than is given, and one just inside the true gap may be missed. The edges' error also passes into the formation energies of charged states, and of those with a shallow or localised carrier.", "The remaining notes are on the crystal's structure and ground state.", "The measured crystal that matches it was made under high pressure, and may be only metastable at normal pressure.", "The gap in r²SCAN is typically 20 to 30% too narrow, by our tests."], "structure": {"cell": {"a": 6.236, "b": 14.729, "c": 13.708}, "sites": [["Cs", "8f", 0, 0.0464, 0.3609], ["Cs", "8f", 0, 0.2459, 0.1056], ["Mg", "4a", 0, 0, 0], ["Mg", "8f", 0, 0.1168, 0.8441], ["H", "8e", 0.25, 0.3918, 0.25], ["H", "8f", 0, 0.0235, 0.1416], ["H", "8f", 0, 0.2553, 0.3535], ["H", "16g", 0.2056, 0.0945, 0.9603]], "relaxed_in": "r²SCAN", "starting_structure": "a measured one, of the deuterated compound, from the Crystallography Open Database"}, "values": {"host_band_gap_eV": 4.27, "stable_charges": [1, -1], "transition_levels": [{"charges": "+1/-1", "above_valence_band_eV": 2.66, "below_conduction_band_eV": 1.61}], "formation_energy_with_fermi_level_at_valence_band_top_eV": {"+1": -0.83, "0": 1.97, "-1": 4.49}, "formation_energy_with_fermi_level_in_mid_gap_eV": 1.3, "growth_for_these_energies": {"chemical_potentials_from_elements_at_0_K_eV": {"H": -0.59}, "in_equilibrium_with": ["elemental Cs", "elemental Mg"]}, "capture_of_a_carrier": {"charge_before": -1, "captures": "hole", "zero_phonon_line_eV": 2.52, "relaxation_energy_eV": 1.49, "mean_phonon_energy_meV": null, "huang_rhys_factor": null, "classical_barrier_to_nonradiative_capture_eV": null, "emission_peak_if_radiative_eV": 1.03, "emission_width_at_300_K_eV": 0.72}}, "ground_state": {"method": "r²SCAN", "program": "our DFT code", "energy_above_hull_meV_per_atom": 0, "magnetic_order": "none"}, "notes_on_the_results": {"notes": ["Aligned by the mean electrostatic potential, HSE06's valence-band top lies 0.42 eV below r²SCAN's, and its conduction-band bottom 0.11 eV above r²SCAN's, whose gap is 3.75 eV with the supercell's settings. Unless it is said below, a deep level stays put while those edges move, so its depth changes by that edge's shift.", "The level (+1/−1) takes more than one electron at once (negative U), and there the charge 0 lies 0.14 eV higher.", "At a charge of −1, it has 4 Cs at 2.73 Å and 4 H at 2.84 to 3.08 Å. At a charge of +1, it has 1 H at 0.75 Å, and one H atom has moved 0.8 Å off its site.", "By these energies the crystal can't form from H₂ at 1000 K and 1 bar (−0.71 eV for H), so the growth that needs the least of that gas is taken, whether or not it is the best. From H₂ gas at 1000 K and 1 bar, whatever else that would form, H⁺ costs −0.71 eV with the Fermi level at the valence-band top.", "At a charge of −1 the defect can capture a hole from the valence-band top, which frees 2.52 eV. The atoms then rearrange, by 5.1 amu^½ Å in mass-weighted distance, and give 1.49 eV to phonons, so the emission peaks at 1.03 eV. Of that relaxation, 0.29 eV is the correction for the cell's size, mostly for the ions' polarisation beyond it. The motion and its forces are only those within the cell. An atom moves by 1.5 Å or more, so that distance is too long if a like site lies nearer. By the forces that set off that motion, the phonons' mean energy is 41 meV, and so the Huang–Rhys factor is 37. That makes the band 0.58 eV wide at half its height in the cold, and 0.72 eV at 300 K. The two states' parabolas cross 0.18 eV up, which is the classical barrier to capture without light. Any error in HSE06's gap passes into these energies. This capture is at the level (0/−1), 2.52 eV above the valence-band top and 1.75 eV below the conduction-band bottom. That isn't among the levels above, since the state at a charge of 0 misses being stable by 0.14 eV where it comes nearest. In that state, with one unpaired electron and 48% of the atoms' spin on one Mg and one H, it has 1 H at 0.82 Å, and one H atom has moved 1.3 Å towards it. One pair of parabolas doesn't describe so long a move, so the phonons' energy, the Huang–Rhys factor and the barrier can't be trusted. The hole is taken from its band's edge, though by this method it first traps itself in this crystal, by 0.39 eV, which would lower the zero-phonon line by as much. In our tests in GaN, this method's emission peaks were 0.15 to 0.9 eV too low.", "With the Fermi level less than 0.83 eV above the valence-band top its energy is below zero, so it would form until it had pushed the Fermi level back."]}, "run_times": {"this_property": ["Our DFT code, r²SCAN single point (34 atoms, 16 k-points): 19 s on 4 vCPUs (Intel Xeon).", "Our DFT code, HSE06 single point with band energies (34 atoms, 12 k-points, bands at 2 k-points): 2.5 min on 16 vCPUs (AMD EPYC).", "Our DFT code, r²SCAN single point with band energies (34 atoms, 40 k-points, bands at 4 k-points): 7 s on 16 vCPUs (AMD EPYC).", "Our DFT code, r²SCAN DFPT Γ-point phonons, permittivity and Born charges with their ground state (34 atoms, 16 k-points, further k-points of its own for the field's response): 74 s on 16 vCPUs (AMD EPYC).", "pydefect, finite-size charge corrections, 12 runs: 2 to 3 s each on 4 vCPUs (AMD EPYC), summing to 26 s.", "Its runs, timed or not, include those on the perfect crystal, and any on an element, but not those behind its hull of competing phases."]}}